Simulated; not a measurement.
{"formula": "Ba2MnTaO6", "space_group": "I4/mmm", "property": "band gap", "method": {"name": "HSE06, without phonons or spin–orbit coupling, but for the values that name the coupling", "program": "dft", "known_error": "In our tests on 44 magnetic insulators of 3d metals, HSE06 missed the measured gap, mostly an edge of absorption, by 0.7 eV on average, and was usually too wide."}, "notes": ["Whether the gap is direct is judged in the zone of the magnetic cell, which is twice as large as the crystal's primitive cell and folds its bands.", "Excitations within a partly filled d shell can absorb light far below this gap.", "That is with the moments along c, and is only an estimate, since a magnet's band edges may be other states in the two methods.", "The remaining notes are on the crystal's structure and ground state.", "r²SCAN+U can choose the wrong magnetic order, or give one to a crystal that really has none."], "caution": "The crystal's structure or ground state is in some doubt; see the notes after the results.", "structure": {"cell": {"a": 5.592, "c": 8.615}, "sites": [["Ba", "4d", 0, 0.5, 0.25], ["Mn", "2a", 0, 0, 0], ["Ta", "2b", 0, 0, 0.5], ["O", "4e", 0, 0, 0.2712], ["O", "8h", 0.2462, 0.2462, 0]], "relaxed_in": "r²SCAN+U (U = 1.7 eV on Mn)", "starting_structure": "a calculated one from the Materials Project"}, "values": {"band_gap_eV": 2.54, "gap_type": "indirect", "least_direct_gap_eV": 2.9, "band_gap_with_spin_orbit_eV": 2.54, "sizes_of_the_largest_moments_within_atomic_spheres_μB": {"Mn": 3.33}}, "ground_state": {"method": "r²SCAN+U", "program": "dft", "energy_above_hull_meV_per_atom": 2, "band_gap_eV": 1.03, "band_gap_with_spin_orbit_eV": 1.04, "magnetic_order": "antiferromagnetic"}, "notes_on_the_results": {"notes": ["Spin–orbit coupling doesn't change the gap in r²SCAN+U on this structure, and so is taken not to change HSE06's.", "The remaining notes are on the crystal's structure and ground state.", "In rougher runs, whose k-points may differ, another magnetic order has nearly the lowest one's energy, and a gap in r²SCAN+U that is about 0.8 eV wider."]}, "run_times": {"this_property": ["HSE06 single point (20 atoms, 32 k-points, spin-polarised): 24 s on 16 vCPUs (AMD EPYC)."]}}